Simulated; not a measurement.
{"property": "local vibrational modes of a defect", "host": "germanium", "formula": "Ge", "defect": "Si on a site of Ge paired with an interstitial Li", "symbol": "Si_Ge–Li_i", "charge": "+1", "space_group_of_the_host": "Fd-3m", "series": ["Local modes of Si on a site of Ge paired with another defect, in germanium", "Local modes of Si_Ge–Li_i in germanium, by charge", "Local modes of Si_Ge–Li_i(+1) across hosts"], "method": "Every value is calculated by DFT, and not measured, in the plane-wave PAW program VASP 6.6.1, and is in the meta-GGA r²SCAN unless it's under another method's name. The cell has 64 sites, on the measured lattice (at 298 K, doi:10.1107/S0021889875010965), with a shifted 2×2×2 k-mesh, a cutoff of 500 eV and the PAW files Ge_d, Li_sv_GW and Si. Its charge has a uniform background, and its forces no correction for that. Each run began with a rough one in PBEsol, from neutral atoms, whose mismatch in charge can set off a BRMIX warning there. The form and spin that it starts from were the lowest at this charge in HSE06, in a search of many sites, shapes and spins in our DFT code, on an earlier build, in which this charge is stable for some Fermi levels. That leaves out states whose carrier spreads into the host's bands. Such a search misses a lower form in about 4% of cases. r²SCAN relaxed that start, and moved each light atom (Li#2 and Si#1) by ±0.02 Å along three axes. The other force constants began as the perfect supercell's in r²SCAN, with guessed springs for new bonds. Those that a local mode needs were then calculated, by further moves along it, until at least 95% of it lay along calculated moves. That analysis is by our own code. To compare methods, r²SCAN, the screened hybrid HSE06 and the GGAs PBEsol and RPBE were each set to relax the defect in a cell of 64 sites with one k-point, and to move it there along the highest of those modes, up to three (only the highest of a degenerate set), allowing for a small change in their shape. All keep that one lattice. Each method's own would change its values. There is no dispersion term, spin–orbit coupling, temperature or zero-point expansion of the lattice.", "lab_check": "For modes of heavier atoms, r²SCAN passed a check against 45 measured lines in semiconductors, with none in an oxide. It found no mode for one. Its harmonic values of the rest were 2.0% off on average and 9% at worst, and its changes between defects in one host were 8% off, with the right sign in 269 of the 270 that were over 3%. HSE06 was about 2% off, and PBEsol and RPBE 3 to 4% too low. Over both H and heavier atoms, 45 isotope shifts were 4.6% off. Most of the measured lines were read in abstracts, reviews and tables, and no mode in a gap of the host's bands was among them.", "known_error": "No larger cell was tried in this host. In silicon, a cell of this size with this k-mesh mostly gave wavenumbers up to 3% lower than one of 216 sites, and another structure for H beside Pt or Ag. Harder PAW files at 950 eV changed 115 defects' modes by 0.5% on average and 7% at most. Moving every atom changed three defects' by at most 0.2%. A mode near a band's edge can count as local in one cell and not in another, and one can be missed if it's weakly localised, above all in a gap, or if it lies mostly on a displaced neighbour. Under 1,000 cm⁻¹ HSE06's values, which come from its forces, are now and then rough. ", "definitions": "A local mode here lies outside the perfect crystal's phonon bands (over 1% above their top, or in a gap and 2.5% clear of them), and has at least 30% of its kinetic energy on the light atoms and their neighbours. The defect's other atoms may have modes of their own, which are given apart, and only where they were calculated and lie over 2% above the bands. The point group is that of the atoms within about 3 Å of the defect, to 0.05 Å. Modes that it makes degenerate are given as one, at their mean, since the cell's shape and its k-points can split them, and can lower the point group too. Wavenumbers are harmonic unless they're called anharmonic, and are for each element's commonest isotope. Whether a mode shows in infrared absorption or Raman scattering isn't calculated. A light atom's force constants and own wavenumbers are with every other atom held, along its three principal axes, and aren't lines of a spectrum. Its quartiles are those of the wavenumbers among which its kinetic energy along that axis is shared once all atoms move. Inside the host's bands these are rough, since they rest mostly on the perfect crystal's force constants, and are no sharp lines. A small v is a vacancy.", "structure_in_r²SCAN": {"shape": "One Si lies on a 4-fold site of Ge, with 4 Ge at 2.41 to 2.45 Å and 1 Li at 2.86 Å. One Li lies between the sites, with 9 Ge at 2.53 to 2.84 Å and 1 Si at 2.86 Å. Those two atoms are 2.86 Å apart.", "point_group": "C2v", "atoms_Å": {"Si#1": "0.000 0.000 0.000", "Li#2": "-0.001 -2.862 0.001", "Ge#3": "-1.398 1.374 -1.398", "Ge#4": "1.398 1.374 1.398", "Ge#5": "-1.438 -1.361 1.438", "Ge#6": "1.437 -1.361 -1.438", "Ge#7": "-1.463 -4.312 -1.463", "Ge#8": "1.463 -4.312 1.463", "Ge#9": "0.000 -5.702 0.000", "Ge#10": "-2.844 -2.843 -0.001", "Ge#11": "0.001 -2.843 2.844", "Ge#12": "-0.001 -2.843 -2.844", "Ge#13": "2.844 -2.843 0.001"}, "largest_force_left_eV/Å": 0.008}, "electrons_in_r²SCAN": {"net_spin_μB": 0, "least_gap_within_one_spin_at_the_k_point_eV": 0.93, "energies_of_other_net_spins_above_it_unrelaxed_with_64_sites_and_one_k_point_eV": {"2 μB": 0.84}}, "top_of_the_host's_phonon_bands_in_r²SCAN": "297 cm⁻¹, from the force constants of a perfect cell of 216 sites.", "local_modes": [{"r²SCAN_wavenumber_cm⁻¹": 389, "degeneracy": 1, "lies": "31% above the host's phonon bands", "motion": "It's shared by Si#1 and Li#2.", "shares_of_its_kinetic_energy": {"Si#1": 0.46, "Li#2": 0.39, "Ge#5": 0.03, "Ge#6": 0.03, "Ge#4": 0.03}, "moves_for_a_longest_of_1": {"Si#1": "0.03 0.54 0.03", "Li#2": "-0.07 -0.99 -0.09", "Ge#3": "0.03 -0.05 0.03", "Ge#4": "-0.04 -0.06 -0.04", "Ge#5": "-0.06 -0.02 0.06", "Ge#6": "0.06 -0.02 -0.06", "Ge#7": "0.04 0.03 0.04"}, "changes_of_bonds_with_those_moves": {"Li#2–Ge#5": 0.65, "Li#2–Ge#7": -0.73, "Li#2–Ge#8": -0.52, "Li#2–Ge#6": 0.63, "Li#2–Ge#9": -1.03, "Si#1–Li#2": 1.54, "Si#1–Ge#4": -0.43, "Si#1–Ge#3": -0.34, "Si#1–Ge#6": 0.38, "Si#1–Ge#5": 0.39}, "direction_of_Si#1's_move": "5° from a ⟨100⟩ direction", "isotopes_in_r²SCAN": [{"change": "⁶Li in place of ⁷Li at Li#2", "wavenumber_cm⁻¹": 405, "shift_cm⁻¹": 16.3}, {"change": "³⁰Si in place of ²⁸Si at Si#1", "wavenumber_cm⁻¹": 384, "shift_cm⁻¹": -5.0}], "by_method_with_64_sites_and_one_k_point_cm⁻¹": {"r²SCAN": 396, "HSE06": 394, "PBEsol": 383, "RPBE": 387}, "methods'_range_as_%_of_their_mean": 3.4}, {"r²SCAN_wavenumber_cm⁻¹": 387, "degeneracy": 1, "lies": "30% above the host's phonon bands", "shares_of_its_kinetic_energy": {"Si#1": 0.72, "Ge#3": 0.09, "Li#2": 0.08, "Ge#4": 0.08}, "moves_for_a_longest_of_1": {"Si#1": "0.70 -0.07 0.71", "Li#2": "-0.50 0.12 -0.44", "Ge#3": "-0.14 0.10 -0.14", "Ge#4": "-0.13 -0.09 -0.13", "Ge#8": "0.03 -0.04 0.03"}, "changes_of_bonds_with_those_moves": {"Li#2–Ge#5": -0.11, "Li#2–Ge#7": -0.53, "Li#2–Ge#8": 0.68, "Li#2–Ge#9": 0.12, "Li#2–Ge#10": -0.52, "Li#2–Ge#11": 0.45, "Li#2–Ge#13": 0.51, "Li#2–Ge#12": -0.46, "Si#1–Li#2": -0.19, "Si#1–Ge#4": -0.98, "Si#1–Ge#3": 1.08}, "direction_of_Si#1's_move": "4° from a ⟨110⟩ direction", "isotopes_in_r²SCAN": [{"change": "⁶Li in place of ⁷Li at Li#2", "no_value": "It then mixes with other modes, or no longer counts as local."}, {"change": "³⁰Si in place of ²⁸Si at Si#1", "wavenumber_cm⁻¹": 375, "shift_cm⁻¹": -11.3}], "by_method_with_64_sites_and_one_k_point_cm⁻¹": {"r²SCAN": 398, "HSE06": 398, "PBEsol": 382, "RPBE": 391}, "methods'_range_as_%_of_their_mean": 4.0}, {"r²SCAN_wavenumber_cm⁻¹": 381, "degeneracy": 1, "lies": "28% above the host's phonon bands", "shares_of_its_kinetic_energy": {"Li#2": 0.71, "Si#1": 0.1, "Ge#8": 0.06, "Ge#7": 0.05}, "moves_for_a_longest_of_1": {"Si#1": "0.18 0.02 0.05", "Li#2": "0.91 -0.02 0.42", "Ge#7": "-0.04 -0.06 -0.05", "Ge#8": "-0.04 0.06 -0.05"}, "changes_of_bonds_with_those_moves": {"Li#2–Ge#5": 0.33, "Li#2–Ge#7": 0.84, "Li#2–Ge#8": -0.87, "Li#2–Ge#6": -0.3, "Li#2–Ge#10": 0.94, "Li#2–Ge#11": -0.43, "Li#2–Ge#13": -0.94, "Li#2–Ge#12": 0.43, "Si#1–Ge#4": -0.18, "Si#1–Ge#3": 0.15, "Si#1–Ge#5": 0.12}, "direction_of_Li#2's_move": "20° from a ⟨110⟩ direction", "isotopes_in_r²SCAN": [{"change": "⁶Li in place of ⁷Li at Li#2", "wavenumber_cm⁻¹": 407, "shift_cm⁻¹": 26.1}, {"change": "³⁰Si in place of ²⁸Si at Si#1", "no_value": "It then mixes with other modes, or no longer counts as local."}], "by_method_with_64_sites_and_one_k_point_cm⁻¹": {"r²SCAN": 380, "HSE06": 373, "PBEsol": 363, "RPBE": 376}, "methods'_range_as_%_of_their_mean": 4.6}, {"r²SCAN_wavenumber_cm⁻¹": 380, "degeneracy": 1, "lies": "28% above the host's phonon bands", "motion": "It's shared by Si#1 and Li#2.", "shares_of_its_kinetic_energy": {"Li#2": 0.62, "Si#1": 0.18, "Ge#6": 0.07, "Ge#5": 0.07}, "moves_for_a_longest_of_1": {"Si#1": "0.15 -0.02 -0.23", "Li#2": "0.36 0.01 -0.93", "Ge#5": "-0.07 0.04 0.06", "Ge#6": "-0.07 -0.04 0.07"}, "changes_of_bonds_with_those_moves": {"Li#2–Ge#5": 0.83, "Li#2–Ge#7": -0.36, "Li#2–Ge#8": 0.38, "Li#2–Ge#6": -0.84, "Li#2–Ge#10": 0.37, "Li#2–Ge#11": 0.97, "Li#2–Ge#13": -0.37, "Li#2–Ge#12": -0.97, "Si#1–Ge#6": -0.29, "Si#1–Ge#5": 0.27}, "direction_of_Li#2's_move": "21° from a ⟨100⟩ direction", "isotopes_in_r²SCAN": [{"change": "⁶Li in place of ⁷Li at Li#2", "wavenumber_cm⁻¹": 401, "shift_cm⁻¹": 21.3}, {"change": "³⁰Si in place of ²⁸Si at Si#1", "wavenumber_cm⁻¹": 378, "shift_cm⁻¹": -1.9}]}, {"r²SCAN_wavenumber_cm⁻¹": 358, "degeneracy": 1, "lies": "21% above the host's phonon bands", "motion": "It's shared by Si#1 and Li#2.", "shares_of_its_kinetic_energy": {"Li#2": 0.41, "Si#1": 0.34, "Ge#6": 0.04, "Ge#5": 0.04, "Ge#3": 0.03, "Ge#4": 0.03, "Ge#8": 0.03, "Ge#7": 0.03}, "moves_for_a_longest_of_1": {"Si#1": "0.00 0.46 0.00", "Li#2": "-0.01 1.00 -0.03", "Ge#3": "0.04 -0.06 0.04", "Ge#4": "-0.04 -0.06 -0.04", "Ge#5": "0.02 -0.09 -0.02", "Ge#6": "-0.02 -0.09 0.02", "Ge#7": "-0.05 -0.03 -0.05", "Ge#8": "0.05 -0.04 0.05"}, "changes_of_bonds_with_those_moves": {"Li#2–Ge#5": -0.66, "Li#2–Ge#7": 0.63, "Li#2–Ge#8": 0.68, "Li#2–Ge#6": -0.68, "Li#2–Ge#9": 1.05, "Si#1–Li#2": -0.54, "Si#1–Ge#4": -0.35, "Si#1–Ge#3": -0.35, "Si#1–Ge#6": 0.28, "Si#1–Ge#5": 0.28}, "direction_of_Li#2's_move": "2° from a ⟨100⟩ direction", "isotopes_in_r²SCAN": [{"change": "⁶Li in place of ⁷Li at Li#2", "wavenumber_cm⁻¹": 366, "shift_cm⁻¹": 7.9}, {"change": "³⁰Si in place of ²⁸Si at Si#1", "wavenumber_cm⁻¹": 353, "shift_cm⁻¹": -5.0}]}, {"r²SCAN_wavenumber_cm⁻¹": 348, "degeneracy": 1, "lies": "17% above the host's phonon bands", "motion": "It's shared by Si#1 and Li#2.", "shares_of_its_kinetic_energy": {"Si#1": 0.59, "Li#2": 0.22, "Ge#5": 0.07, "Ge#6": 0.07}, "moves_for_a_longest_of_1": {"Si#1": "0.57 0.00 -0.57", "Li#2": "-0.70 0.00 0.72", "Ge#5": "-0.07 -0.14 0.07", "Ge#6": "-0.07 0.14 0.07", "Ge#10": "0.05 0.02 0.00", "Ge#11": "0.00 0.02 -0.05", "Ge#12": "0.00 -0.02 -0.05"}, "changes_of_bonds_with_those_moves": {"Li#2–Ge#5": -0.8, "Li#2–Ge#6": 0.8, "Li#2–Ge#10": -0.74, "Li#2–Ge#11": -0.76, "Li#2–Ge#13": 0.74, "Li#2–Ge#12": 0.77, "Si#1–Ge#6": -0.83, "Si#1–Ge#5": 0.84}, "direction_of_Si#1's_move": "0° from a ⟨110⟩ direction", "isotopes_in_r²SCAN": [{"change": "⁶Li in place of ⁷Li at Li#2", "wavenumber_cm⁻¹": 352, "shift_cm⁻¹": 3.9}, {"change": "³⁰Si in place of ²⁸Si at Si#1", "wavenumber_cm⁻¹": 340, "shift_cm⁻¹": -7.3}]}], "light_atoms_in_r²SCAN": [{"atom": "Li#2", "neighbours_Å": {"Ge#5": 2.526, "Ge#7": 2.527, "Ge#8": 2.527, "Ge#6": 2.528, "Ge#9": 2.84, "Ge#10": 2.843, "Ge#11": 2.844, "Ge#13": 2.845, "Ge#12": 2.845, "Si#1": 2.862}, "principal_axes": [{"axis": "-0.77 -0.08 -0.64", "force_constant_eV/Å²": 3.3, "own_wavenumber_cm⁻¹": 358, "quartiles_cm⁻¹": [380, 380, 380]}, {"axis": "-0.64 0.23 0.74", "force_constant_eV/Å²": 3.17, "own_wavenumber_cm⁻¹": 350, "quartiles_cm⁻¹": [350, 380, 380]}, {"axis": "-0.09 -0.97 0.23", "force_constant_eV/Å²": 3.15, "own_wavenumber_cm⁻¹": 349, "quartiles_cm⁻¹": [360, 360, 390]}]}, {"atom": "Si#1", "neighbours_Å": {"Ge#4": 2.407, "Ge#3": 2.407, "Ge#6": 2.446, "Ge#5": 2.446, "Li#2": 2.862}, "principal_axes": [{"axis": "0.71 0.01 0.71", "force_constant_eV/Å²": 12.7, "own_wavenumber_cm⁻¹": 352, "quartiles_cm⁻¹": [380, 390, 390]}, {"axis": "-0.01 1.00 0.00", "force_constant_eV/Å²": 12.2, "own_wavenumber_cm⁻¹": 345, "quartiles_cm⁻¹": [360, 360, 390]}, {"axis": "0.71 0.00 -0.71", "force_constant_eV/Å²": 10.8, "own_wavenumber_cm⁻¹": 324, "quartiles_cm⁻¹": [350, 350, 350]}]}], "bonds_by_method_with_64_sites_and_one_k_point_Å": {"mean from Li#2 to Ge#5, Ge#7, Ge#8 and Ge#6": {"r²SCAN": 2.527, "HSE06": 2.526, "PBEsol": 2.531, "RPBE": 2.532}, "mean from Si#1 to Ge#4, Ge#3, Ge#6 and Ge#5": {"r²SCAN": 2.426, "HSE06": 2.425, "PBEsol": 2.426, "RPBE": 2.42}}, "host_crystal": {"primitive_cell_Å": ["0.0000 2.8289 -2.8289", "-2.8285 -2.8288 0.0000", "0.0000 2.8289 2.8289"], "supercell_matrices": {"64 sites": [[2, 4, 2], [2, 0, 2], [2, 0, -2]]}}, "run_times": ["r²SCAN relaxation, force constants and local modes, in VASP, in the small cell, on a 2×2×2 k-mesh (65 atoms): 10,928 s on 32 vCPUs (Intel Xeon).", "r²SCAN relaxation and displacements, in VASP, in the small cell (65 atoms): 2,936 s on 16 vCPUs (AMD EPYC).", "HSE06 relaxation and displacements, in VASP, in the small cell (65 atoms): 14,719 s on 32 vCPUs (AMD EPYC).", "PBEsol relaxation and displacements, in VASP, in the small cell (65 atoms): 1,010 s on 16 vCPUs (AMD EPYC).", "RPBE relaxation and displacements, in VASP, in the small cell (65 atoms): 666 s on 16 vCPUs (Intel Xeon).", "r²SCAN single point at another spin, in VASP, in the small cell (65 atoms): 156 s on 32 vCPUs (AMD EPYC)."]}